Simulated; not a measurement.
{"formula": "SrCaSi", "space_group": "Pnma", "property": "point defect", "of": {"defect": "Ca on Sr's site"}, "method": {"name": "DD-RSH-CAM supercell at one k-point, with the atoms held where r²SCAN left them after a search in PBEsol, and corrected for its size", "program": "VASP 6.6.1, with our DFT code for the band gap and the permittivities, and pydefect 0.10.1 for the correction", "known_error": "This sort of defect wasn't checked systematically, but donors' levels deeper than 0.1 eV were 0.4 eV from measured ones on average, and anion vacancies' 0.2 eV."}, "notes": ["Charges from +2 to −2 were calculated, in a supercell of 48 atoms whose images lie 12.2 Å apart. There, at one mean-value k-point, away from Γ, VASP relaxed 15 defect structures with PBEsol, and then, with r²SCAN, the best at each charge that the defect held. A relaxation stops, often at its first step in the second functional, once it is predicted to gain under 4 meV more in the first or 8 meV in the second, and that gain is counted. One that runs out of steps may have up to 50 meV left. The size correction (after Kumagai and Oba) uses a static permittivity of 23 to 26 by axis.", "An electron that might trap itself beside it wasn't sought. Only the nearest neighbours are listed, so longer bonds may be left out."], "values": {"host_band_gap_eV": 0.81, "stable_charges": [0], "transition_levels": []}, "structure": {"cell": {"a": 8.098, "b": 4.933, "c": 9.097}, "sites": [["Sr", "4c", 0.0222, 0.25, 0.1794], ["Ca", "4c", 0.1475, 0.25, 0.5744], ["Si", "4c", 0.2681, 0.25, 0.895]], "relaxed_in": "r²SCAN", "starting_structure": "a measured one from the Crystallography Open Database"}, "ground_state": {"method": "r²SCAN", "program": "our DFT code", "energy_above_hull_meV_per_atom": 0, "magnetic_order": "none"}, "notes_on_the_results": {"notes": ["VASP then ran DD-RSH-CAM on one of the defect's structures and on the perfect cell, with the atoms held. Those are the states that were stable in r²SCAN or might become so, and the hybrid hasn't tested any other charge. The valence-band top is the perfect cell's highest level, moved by r²SCAN's step from its k-point to the true top, and the gap of 0.8 eV is DD-RSH-CAM's by our DFT code. DD-RSH-CAM's share of exact exchange falls from 100% at short range to 8% at long range, which is the inverse of the crystal's electronic permittivity, and is half way between at 0.4 Å.", "The defect is neutral at every Fermi level, with no level found in the gap. No positive state was found to be stable in the gap. No negative state was found to be stable in the gap.", "Counting from the valence-band top, the study from r²SCAN's energies, in HSE06's gap of 0.9 eV, has no level in the gap.", "At a charge of 0, it has 5 Si at 3.15 to 3.58 Å and 6 Ca at 3.61 to 3.77 Å, where Sr had 5 Si at 3.26 to 3.58 Å and 6 Ca at 3.60 to 3.81 Å.", "The remaining notes are on the crystal's structure and ground state.", "At its size, the gap in r²SCAN is typically 20 to 40% too narrow, by our tests, and can be under half the real one."]}, "run_times": {"this_property": ["Our DFT code, r²SCAN DFPT permittivity and Born charges with their ground state (12 atoms, 108 k-points, 500-point k-mesh for the density and further k-points of its own for the field's response): 1.8 min on 16 vCPUs (AMD EPYC).", "Our DFT code, RPA@r²SCAN dielectric matrix at one q-point with its ground state (12 atoms, 2 k-points, 1,516 empty bands, 150 eV screening cutoff): 58 s on 16 vCPUs (AMD EPYC).", "Our DFT code, DD-RSH-CAM single point (12 atoms, 54 k-points): 2.1 min on 16 vCPUs (AMD EPYC).", "Our DFT code, DD-RSH-CAM's screened stand-in single point with band energies (12 atoms, 54 k-points, bands at 3 k-points): 2.8 min on 16 vCPUs (AMD EPYC).", "Our DFT code, r²SCAN single point (12 atoms, 45 k-points): 8 s on 4 vCPUs (AMD EPYC).", "Our DFT code, HSE06 single point with band energies (12 atoms, 54 k-points, bands at 3 k-points): 2.5 min on 16 vCPUs (AMD EPYC).", "Our DFT code, r²SCAN single point with band energies (12 atoms, 54 k-points, bands at 4 k-points): 9 s on 4 vCPUs (AMD EPYC).", "Our DFT code, r²SCAN DFPT Γ-point phonons, permittivity and Born charges with their ground state (12 atoms, 108 k-points, 500-point k-mesh for the density and further k-points of its own for the field's response): 2.3 min on 16 vCPUs (AMD EPYC).", "pydefect, finite-size charge corrections, 12 runs: 2 to 3 s each on 4 vCPUs (AMD EPYC), summing to 26 s.", "Its runs, timed or not, include those on the perfect crystal, and the semilocal search for the defect's structures."]}}